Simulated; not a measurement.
{"material": "amorphous SiO₂/largely crystalline HfO₂ with an oxide layer of Tb", "family": "dipole layers between amorphous silica and largely crystalline hafnia", "design": {"dopant": "Tb", "codopant": null, "share": 50}, "added_cations_1e14_per_cm2": {"Tb": 7.26}, "method": "Learned potentials made this structure. NEP89 quenched the two films, and PET-MAD relaxed them, and then, with every mass set to 25 u, melted the middle of the stack at 5000 K, held it at 3200 K for 4.5 ps, cooled it to 1400 K in 9 ps and then to 100 K, and relaxed it. r²SCAN in our DFT code at 500 eV (PAW, Γ point, dipole correction) then relaxed it for up to 12 steps, towards 0.12 eV/Å. Atoms tagged 0 stayed where the potentials put them, and those tagged 2 moved as one body. The undoped stacks' and crystalline oxides' values were calculated beforehand in our DFT code, with the same PAW files. A threshold shift is the vacuum step of a blank, which is the same stack with a layer of HfO₂, less this stack's. The learned potential is poor for open 4f shells, so it melted Y in place of Tb, and only the DFT relaxation tells the two apart. There Tb is trivalent, with its 4f electrons held in the core, so their levels are left out of the gap.", "check_against_measurements": "This method missed its check: for six elements, differences between mean shifts were 0.32 V off, where 0.25 was allowed and predicting no change gives 0.44. That supports a large change's direction, and not its size. The other quantities are unchecked. No measured shift was compared for Tb.", "limits": "There is no silicon channel, gate metal or fixed charge, and the layer was put at the interface by hand. The potentials have no explicit long-range electrostatics. PET-MAD's energies favour large dipoles more than r²SCAN's do, so it probably exaggerates differences between layers. The slab's free faces can set its gap. The melt's height is fixed by an assumed volume for each oxide, which the added thickness mostly repeats.", "note": "This is one small glass. Its step scatters from glass to glass by 0.6 to 1.2 V, depending on the layer, so only the mean of many is a prediction. A state's shares are as our DFT code divides it among the atoms, and another division would give other shares.", "caution": "Some of these results are doubtful; see the notes after them.", "zero_of_the_shifts": "The blank only adds HfO₂ to HfO₂, which should shift nothing, yet its vacuum step lies 0.26 ± 0.05 V from that of the stack with no layer, for an unknown cause. So the zero of these shifts is unsure by about that much, and those from the blank were mostly more negative than the measured ones.", "threshold_shift_of_all_cells_V": {"mean": -0.387, "standard_error": 0.08, "cells": 128, "mean_from_the_stack_with_no_layer": -0.123}, "r2SCAN": {"vacuum_step_hafnia_less_silica_eV": -0.744, "slab_gap_eV": 4.211, "highest_filled_state_shares": {"Si": 0.0, "O": 0.95, "Hf": 0.03, "Tb": 0.02}, "lowest_empty_state_shares": {"Si": 0.0, "O": 0.46, "Hf": 0.54, "Tb": 0.0}, "threshold_shift_V": -0.796, "largest_force_left_eV_per_angstrom": 0.095, "dopants": {"Tb": {"effective_coordination_number": 5.2, "oxygen_bond_angstrom": 2.28, "share_of_its_oxygens_on_Si": 0.39, "share_of_its_oxygens_on_Hf": 0.71}}, "Si_O_Si_bridges": 42, "oxygens_on_one_Si": 12, "O_O_bonds": 0}, "structure_from_the_learned_potentials": {"cell_angstrom": [10.5, 10.5, 30.0], "elements": "Si O Si O O O O Si Si Si O Si Si O O O O O Si O O O Si Si O O Si O O Si Si O Si O O O O O Si O O Si O O O O O Si Si O O O O Si Si O O O O O O Si Si O O O O Si O Si O O O Hf Hf O Hf Hf O Hf Hf O O O O O O O O O Hf Hf Hf O O O O O O O Hf Hf Hf Hf O O O O Hf O O O Hf O O Hf O O O O O Hf O O O O O Hf O O O O Hf O Hf Hf Hf Hf O O O O O Hf O O O O O Tb O Tb O O Tb O Tb O Tb Tb O Tb O Tb", "tags": "11111001000011011001110101010110000100111000010100101100000111001011101122211121121121111122211112121112121211111212221211212212111211111211122111111111111111111111", "positions_angstrom": [[6.488, 6.798, 9.965], [1.763, 4.992, 16.567], [2.228, 5.249, 12.153], [10.425, 0.434, 15.2], [7.285, 0.378, 10.106], [4.228, 0.771, 6.266], [3.615, 0.023, 8.621], [0.255, 5.228, 9.91], [8.544, 1.323, 6.382], [1.654, 8.799, 6.886], [7.317, 7.693, 6.363], [6.32, 3.353, 6.418], [7.407, 5.499, 12.52], [7.304, 3.084, 10.151], [10.498, 6.438, 8.808], [6.69, 5.637, 11.084], [9.247, 4.697, 10.029], [3.289, 8.769, 6.717], [4.272, 9.977, 7.236], [6.928, 8.137, 10.762], [0.352, 0.638, 12.576], [6.454, 5.139, 13.77], [1.027, 1.058, 6.098], [5.843, 2.988, 9.459], [3.034, 5.487, 8.283], [5.146, 1.787, 10.322], [7.544, 6.204, 7.006], [8.443, 6.632, 12.936], [8.376, 9.32, 8.246], [6.194, 0.872, 11.183], [8.661, 3.486, 10.886], [3.107, 3.1, 7.392], [0.102, 6.146, 7.228], [7.594, 2.522, 5.834], [7.888, 10.376, 5.966], [9.826, 2.374, 10.962], [9.104, 5.886, 6.699], [1.35, 9.315, 8.428], [0.628, 1.346, 14.081], [9.818, 10.462, 10.114], [0.784, 5.556, 11.41], [2.081, 4.222, 7.928], [1.308, 1.248, 7.703], [0.946, 4.78, 6.92], [2.177, 1.953, 5.319], [2.132, 8.676, 13.4], [8.712, 1.345, 8.027], [6.334, 8.68, 12.199], [7.343, 9.203, 6.966], [6.665, 4.953, 6.426], [6.724, 1.529, 12.527], [1.139, 9.95, 5.839], [5.361, 9.988, 11.657], [3.99, 5.609, 9.6], [8.544, 0.18, 9.15], [5.803, 9.532, 7.358], [6.145, 2.661, 7.897], [0.892, 7.412, 6.578], [7.179, 6.339, 8.585], [8.324, 4.072, 12.387], [1.238, 4.023, 9.322], [0.159, 0.988, 11.027], [2.012, 0.276, 8.814], [4.918, 3.121, 5.581], [3.259, 5.786, 11.02], [10.025, 1.533, 5.737], [1.689, 0.804, 10.344], [2.148, 7.511, 14.503], [4.908, 4.273, 9.581], [3.613, 2.255, 6.092], [4.931, 6.917, 9.514], [2.282, 6.071, 13.618], [2.062, 9.714, 22.832], [9.068, 8.042, 23.962], [0.329, 5.606, 22.354], [9.182, 7.266, 18.111], [9.078, 2.712, 21.833], [8.492, 4.28, 19.158], [9.078, 4.616, 22.859], [1.579, 3.249, 17.936], [5.316, 7.997, 20.205], [7.319, 6.797, 24.09], [7.395, 8.577, 20.03], [7.36, 1.101, 21.546], [5.567, 1.65, 23.536], [7.127, 4.22, 17.884], [4.057, 0.917, 17.678], [7.424, 9.286, 13.23], [0.148, 1.623, 17.809], [3.773, 1.185, 21.533], [3.81, 0.315, 23.369], [7.311, 0.314, 23.381], [5.566, 8.051, 23.955], [1.982, 9.979, 19.044], [5.588, 2.039, 19.765], [3.504, 7.495, 15.417], [3.813, 3.718, 21.345], [3.821, 9.237, 24.672], [7.916, 5.877, 20.317], [9.069, 1.646, 23.552], [0.228, 6.255, 17.041], [9.049, 0.843, 16.718], [3.518, 0.914, 15.794], [3.829, 5.609, 22.352], [3.782, 6.442, 20.335], [2.068, 1.65, 23.534], [5.561, 9.947, 19.304], [2.058, 7.143, 22.155], [7.222, 0.626, 19.515], [2.168, 2.396, 16.268], [8.117, 9.683, 15.974], [2.283, 1.154, 14.066], [2.075, 2.75, 21.737], [5.579, 4.623, 22.849], [8.991, 10.295, 18.661], [0.308, 0.312, 23.379], [5.56, 7.142, 22.15], [3.819, 6.795, 24.093], [10.29, 4.483, 18.182], [0.314, 9.232, 24.681], [3.642, 9.031, 20.575], [3.735, 0.406, 19.591], [7.308, 9.235, 24.681], [7.109, 1.251, 17.624], [2.078, 4.62, 22.851], [0.319, 6.791, 24.099], [7.312, 3.69, 21.335], [7.334, 5.607, 22.352], [0.299, 3.701, 21.325], [8.824, 2.341, 19.777], [3.486, 3.915, 18.295], [5.568, 9.715, 22.82], [5.343, 6.615, 14.738], [0.154, 9.003, 20.404], [9.187, 7.636, 20.15], [0.324, 0.486, 19.519], [5.535, 2.726, 21.73], [2.065, 8.046, 23.961], [1.964, 2.047, 19.706], [9.351, 5.797, 15.643], [0.218, 1.142, 21.505], [9.072, 7.139, 22.154], [9.062, 9.71, 22.835], [1.914, 7.916, 20.138], [4.565, 5.125, 15.854], [8.139, 2.086, 15.382], [6.864, 7.376, 15.652], [0.208, 2.903, 14.173], [1.781, 7.148, 18.279], [5.431, 2.894, 17.598], [0.76, 7.54, 15.379], [6.698, 0.605, 14.459], [4.591, 10.292, 14.474], [2.619, 3.807, 12.682], [8.875, 3.952, 14.627], [4.796, 2.316, 15.441], [3.285, 10.221, 12.735], [5.42, 7.333, 18.322], [7.269, 8.339, 17.602], [8.858, 7.898, 14.597], [0.358, 6.368, 20.462], [2.9, 3.953, 14.861], [5.329, 7.662, 12.94], [3.642, 6.032, 17.749]]}, "structure_after_r2SCAN": {"cell_angstrom": [10.5, 10.5, 30.0], "elements": "Si O Si O O O O Si Si Si O Si Si O O O O O Si O O O Si Si O O Si O O Si Si O Si O O O O O Si O O Si O O O O O Si Si O O O O Si Si O O O O O O Si Si O O O O Si O Si O O O Hf Hf O Hf Hf O Hf Hf O O O O O O O O O Hf Hf Hf O O O O O O O Hf Hf Hf Hf O O O O Hf O O O Hf O O Hf O O O O O Hf O O O O O Hf O O O O Hf O Hf Hf Hf Hf O O O O O Hf O O O O O Tb O Tb O O Tb O Tb O Tb Tb O Tb O Tb", "tags": "11111001000011011001110101010110000100111000010100101100000111001011101122211121121121111122211112121112121211111212221211212212111211111211122111111111111111111111", "positions_angstrom": [[6.462, 6.794, 9.942], [1.679, 4.942, 16.408], [2.156, 5.19, 12.073], [10.402, 0.371, 15.118], [7.293, 0.383, 10.108], [4.228, 0.771, 6.266], [3.615, 0.023, 8.621], [0.214, 5.193, 9.867], [8.544, 1.323, 6.382], [1.654, 8.799, 6.886], [7.317, 7.693, 6.363], [6.32, 3.353, 6.418], [7.417, 5.491, 12.44], [7.257, 3.065, 10.147], [10.498, 6.438, 8.808], [6.648, 5.613, 11.036], [9.214, 4.634, 9.889], [3.289, 8.769, 6.717], [4.272, 9.977, 7.236], [6.928, 8.134, 10.702], [0.246, 0.592, 12.526], [6.502, 5.097, 13.707], [1.027, 1.058, 6.098], [5.802, 2.982, 9.451], [3.034, 5.487, 8.283], [5.102, 1.748, 10.252], [7.544, 6.204, 7.006], [8.422, 6.663, 12.79], [8.376, 9.32, 8.246], [6.144, 0.849, 11.135], [8.644, 3.462, 10.808], [3.107, 3.1, 7.392], [0.102, 6.146, 7.228], [7.594, 2.522, 5.834], [7.888, 10.376, 5.966], [9.805, 2.35, 10.88], [9.104, 5.886, 6.699], [1.35, 9.315, 8.428], [0.586, 1.3, 14.004], [9.832, 10.427, 10.076], [0.697, 5.507, 11.375], [2.081, 4.222, 7.928], [1.308, 1.248, 7.703], [0.946, 4.78, 6.92], [2.177, 1.953, 5.319], [2.102, 8.545, 13.249], [8.712, 1.345, 8.027], [6.306, 8.654, 12.135], [7.343, 9.203, 6.966], [6.665, 4.953, 6.426], [6.611, 1.536, 12.482], [1.139, 9.95, 5.839], [5.329, 9.945, 11.57], [3.97, 5.612, 9.602], [8.544, 0.18, 9.15], [5.803, 9.532, 7.358], [6.145, 2.661, 7.897], [0.892, 7.412, 6.578], [7.179, 6.339, 8.585], [8.36, 4.085, 12.294], [1.233, 4.004, 9.308], [0.14, 0.973, 10.985], [2.012, 0.276, 8.814], [4.918, 3.121, 5.581], [3.184, 5.819, 10.985], [10.025, 1.533, 5.737], [1.685, 0.797, 10.341], [2.106, 7.422, 14.394], [4.863, 4.26, 9.591], [3.613, 2.255, 6.092], [4.905, 6.921, 9.502], [2.183, 5.963, 13.552], [1.98, 9.698, 22.629], [8.986, 8.027, 23.759], [0.247, 5.59, 22.151], [9.119, 7.296, 17.928], [8.996, 2.697, 21.646], [8.405, 4.257, 18.994], [8.996, 4.601, 22.656], [1.5, 3.23, 17.768], [5.237, 7.995, 20.022], [7.237, 6.782, 23.887], [7.308, 8.549, 19.878], [7.262, 1.106, 21.354], [5.485, 1.635, 23.333], [7.107, 4.182, 17.662], [4.01, 0.877, 17.511], [7.371, 9.293, 13.154], [0.068, 1.629, 17.647], [3.704, 1.187, 21.34], [3.728, 0.3, 23.166], [7.229, 0.299, 23.178], [5.484, 8.036, 23.752], [1.905, 9.968, 18.854], [5.503, 2.044, 19.562], [3.462, 7.375, 15.305], [3.731, 3.71, 21.151], [3.739, 9.222, 24.469], [7.833, 5.876, 20.114], [8.987, 1.631, 23.349], [0.166, 6.239, 16.918], [8.981, 0.824, 16.577], [3.448, 0.827, 15.651], [3.747, 5.594, 22.149], [3.701, 6.432, 20.132], [1.986, 1.635, 23.331], [5.491, 9.937, 19.139], [1.976, 7.128, 21.952], [7.129, 0.652, 19.323], [2.13, 2.323, 16.141], [8.046, 9.686, 15.811], [2.233, 1.085, 13.929], [1.996, 2.741, 21.551], [5.497, 4.608, 22.646], [8.899, 10.283, 18.498], [0.226, 0.297, 23.176], [5.477, 7.127, 21.947], [3.737, 6.78, 23.89], [10.201, 4.468, 18.021], [0.232, 9.217, 24.478], [3.561, 9.03, 20.401], [3.662, 0.393, 19.415], [7.226, 9.22, 24.478], [6.998, 1.21, 17.417], [1.996, 4.605, 22.648], [0.237, 6.776, 23.896], [7.234, 3.688, 21.113], [7.252, 5.592, 22.149], [0.216, 3.689, 21.125], [8.741, 2.316, 19.584], [3.404, 3.883, 18.13], [5.486, 9.7, 22.617], [5.332, 6.539, 14.642], [0.077, 9.006, 20.226], [9.109, 7.64, 19.967], [0.248, 0.472, 19.343], [5.453, 2.715, 21.535], [1.983, 8.03, 23.758], [1.887, 2.022, 19.529], [9.301, 5.827, 15.503], [0.134, 1.132, 21.31], [8.99, 7.124, 21.951], [8.98, 9.694, 22.632], [1.836, 7.922, 19.952], [4.565, 5.008, 15.739], [8.107, 2.072, 15.252], [6.828, 7.345, 15.523], [0.208, 2.868, 14.104], [1.712, 7.148, 18.102], [5.346, 2.91, 17.362], [0.733, 7.524, 15.271], [6.587, 0.596, 14.413], [4.493, 10.161, 14.361], [2.583, 3.736, 12.522], [8.851, 3.944, 14.54], [4.745, 2.196, 15.238], [3.225, 10.123, 12.586], [5.337, 7.344, 18.141], [7.192, 8.375, 17.453], [8.849, 7.91, 14.487], [0.272, 6.363, 20.262], [2.842, 3.867, 14.72], [5.314, 7.599, 12.844], [3.573, 6.015, 17.598]]}, "notes_on_the_results": {"known_limit": "Where our DFT code holds a lanthanide's 4f shell in the core, it uses pslibrary's PAW files with an added f projector. That projector was set by agreement with VASP, so a repeat in VASP isn't wholly independent. "}, "run_times": ["melt and quench of 2 cells with the learned potential PET-MAD, 64 runs (164 atoms): 2,140 to 5,360 s each on 4 vCPUs (AMD EPYC, Intel Xeon).", "r²SCAN relaxation in our DFT code, 128 runs (164 atoms): 125 to 1,209 s each on 16 vCPUs (AMD EPYC, Intel Xeon).", "HSE06 single point in our DFT code, 4 runs (164 atoms): 485 to 1,834 s each on 16 vCPUs (AMD EPYC, Intel Xeon)."]}